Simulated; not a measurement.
{"material": "amorphous Ti₀.₆P₀.₄O₂.₂ on 4H-SiC", "family": "amorphous insulators on GaN and silicon carbide", "design": {"channel": "4H-SiC", "host": "Ti", "guest": "P", "share": 0.4, "nitrogen": 0}, "what": "one periodic stack of amorphous Ti₀.₆P₀.₄O₂.₂ and 4H-SiC(0001), with two interfaces", "formula": "Ti18C120H24O78P12Si120", "method": "Quenched from the melt with the learned potential PET-MAD, and partly relaxed in r²SCAN with the channel's inner planes held. The barriers use this stack's line-up, HSE06 edges for the channel, and dielectric-dependent PBE0 edges for the vibrating glass. The channel is two mirrored halves, whose backs are capped with hydrogen and face each other across a gap.", "check_against_measurements": {"summary": "Barriers for holes were compared with 18 photoemission values from three groups, mostly of simple oxides on GaN. A change of insulator within one group's values was 0.63 eV off, against 1.03 eV for predicting no change, but among the metal oxides alone it was hardly better than predicting no change. Barriers for electrons failed the same check (1.6 eV off, no better than no change), and oxynitrides, the interface's own dipole and the other properties are unchecked.", "properties": {"barrier for holes": {"bar": "missed, with an error in a change of 0.63 eV, where 0.5 was allowed and predicting no change gives 1.03", "least_change_taken_as_resolved": "0.65 eV"}}, "failed": {"barrier for electrons": "an error in a change of 1.63 eV, against a bar of 0.50 and 1.60 for predicting no change"}}, "known_limit": "Against 12 measured cases on GaN and SiC, ten of this method's conduction edges were within about 0.8 eV, as often high as low. MgO's was about 3 eV too low, and that of an oxide of Al and Ti 1.5 eV too high. So a change in the barrier for electrons between insulators was no better than predicting none.", "caveats": ["By our own rule, a cell is partly crystallised if its cations' strongest Bragg peak is over half a perfect crystal's. Glassy ones have 0.15 to 0.4 of it, and some lie between.", "The hybrid's gaps of these glasses can miss those of real films by about 2 eV either way. Silica's is 9.9 eV against a measured 8.9 (Afanas'ev and Stesmans, 2000), and MgO's barriers on GaN are 2.3 eV for holes and 0.1 for electrons, against a measured 1.2 and 2.8 (Supardan and colleagues, 2019)."], "quench_ps": 13.8, "partly_crystallised": false, "strongest_bragg_peak_of_the_cations": 0.267, "barriers_ev": {"electrons": 1.203, "holes": 1.579}, "r2scan_gap_at_one_k_point_ev": 2.012, "largest_force_left_ev_angstrom": 0.111, "structure_from_learned_potential": {"lattice_angstrom": [[9.228, 5.328, 0.0], [-9.228, 5.328, 0.0], [0.0, 0.0, 46.335]], "sites_fractional": [["Si", 0.0028, 0.507, 0.5928], ["Si", 0.1711, 0.8359, 0.5921], ["Si", 0.0043, 0.0115, 0.5929], ["Si", 0.167, 0.3353, 0.591], ["Si", 0.3325, 0.6699, 0.5919], ["Si", 0.3398, 0.1698, 0.5909], ["Si", 0.5002, 0.5053, 0.5904], ["Si", 0.6665, 0.8356, 0.5903], ["Si", 0.4989, 0.0015, 0.5902], ["Si", 0.6671, 0.3446, 0.5926], ["Si", 0.8325, 0.6709, 0.5925], ["Si", 0.8263, 0.1693, 0.5923], ["C", 0.1676, 0.6691, 0.5776], ["C", 0.3333, 0.0012, 0.5772], ["C", 0.1704, 0.1706, 0.5781], ["C", 0.3315, 0.5029, 0.5781], ["C", 0.4993, 0.8345, 0.5773], ["C", 0.5006, 0.3389, 0.5773], ["C", 0.668, 0.6704, 0.577], ["C", 0.8347, 0.0052, 0.5789], ["C", 0.6643, 0.1731, 0.5781], ["C", 0.837, 0.5062, 0.5785], ["C", 0.0024, 0.8404, 0.5805], ["C", 0.998, 0.3355, 0.5795], ["Si", 0.1668, 0.667, 0.5372], ["Si", 0.3331, 0.9998, 0.5369], ["Si", 0.1672, 0.167, 0.5372], ["Si", 0.3328, 0.5005, 0.5371], ["Si", 0.4994, 0.833, 0.5369], ["Si", 0.5003, 0.3343, 0.537], ["Si", 0.667, 0.6671, 0.5368], ["Si", 0.8338, 0.001, 0.5375], ["Si", 0.6663, 0.1683, 0.5374], ["Si", 0.8341, 0.501, 0.5376], ["Si", 0.0003, 0.8348, 0.5381], ["Si", 0.9992, 0.3338, 0.5377], ["C", 0.1667, 0.5, 0.5236], ["C", 0.3333, 0.8333, 0.5236], ["C", 0.1667, 1.0, 0.5236], ["C", 0.3333, 0.3333, 0.5236], ["C", 0.5, 0.6667, 0.5236], ["C", 0.5, 0.1667, 0.5236], ["C", 0.6667, 0.5, 0.5236], ["C", 0.8333, 0.8333, 0.5236], ["C", 0.6667, 1.0, 0.5236], ["C", 0.8333, 0.3333, 0.5236], ["C", 0.0, 0.6667, 0.5236], ["C", 0.0, 0.1667, 0.5236], ["Si", 0.1667, 0.5, 0.4828], ["Si", 0.3333, 0.8333, 0.4828], ["Si", 0.1667, 1.0, 0.4828], ["Si", 0.3333, 0.3333, 0.4828], ["Si", 0.5, 0.6667, 0.4828], ["Si", 0.5, 0.1667, 0.4828], ["Si", 0.6667, 0.5, 0.4828], ["Si", 0.8333, 0.8333, 0.4828], ["Si", 0.6667, 1.0, 0.4828], ["Si", 0.8333, 0.3333, 0.4828], ["Si", 0.0, 0.6667, 0.4828], ["Si", 0.0, 0.1667, 0.4828], ["C", 0.1667, 0.6667, 0.4691], ["C", 0.3333, 0.0, 0.4691], ["C", 0.1667, 0.1667, 0.4691], ["C", 0.3333, 0.5, 0.4691], ["C", 0.5, 0.8333, 0.4691], ["C", 0.5, 0.3333, 0.4691], ["C", 0.6667, 0.6667, 0.4691], ["C", 0.8333, 0.0, 0.4691], ["C", 0.6667, 0.1667, 0.4691], ["C", 0.8333, 0.5, 0.4691], ["C", 0.0, 0.8333, 0.4691], ["C", 0.0, 0.3333, 0.4691], ["Si", 0.1667, 0.6667, 0.4284], ["Si", 0.3333, 0.0, 0.4284], ["Si", 0.1667, 0.1667, 0.4284], ["Si", 0.3333, 0.5, 0.4284], ["Si", 0.5, 0.8333, 0.4284], ["Si", 0.5, 0.3333, 0.4284], ["Si", 0.6667, 0.6667, 0.4284], ["Si", 0.8333, 0.0, 0.4284], ["Si", 0.6667, 0.1667, 0.4284], ["Si", 0.8333, 0.5, 0.4284], ["Si", 0.0, 0.8333, 0.4284], ["Si", 0.0, 0.3333, 0.4284], ["C", 1.0, 0.5, 0.4149], ["C", 0.1667, 0.8333, 0.4149], ["C", 0.0, 0.0, 0.4149], ["C", 0.1667, 0.3333, 0.4149], ["C", 0.3333, 0.6667, 0.4149], ["C", 0.3333, 0.1667, 0.4149], ["C", 0.5, 0.5, 0.4149], ["C", 0.6667, 0.8333, 0.4149], ["C", 0.5, 1.0, 0.4149], ["C", 0.6667, 0.3333, 0.4149], ["C", 0.8333, 0.6667, 0.4149], ["C", 0.8333, 0.1667, 0.4149], ["Si", 1.0, 0.5, 0.3741], ["Si", 0.1667, 0.8333, 0.3741], ["Si", 0.0, 0.0, 0.3741], ["Si", 0.1667, 0.3333, 0.3741], ["Si", 0.3333, 0.6667, 0.3741], ["Si", 0.3333, 0.1667, 0.3741], ["Si", 0.5, 0.5, 0.3741], ["Si", 0.6667, 0.8333, 0.3741], ["Si", 0.5, 1.0, 0.3741], ["Si", 0.6667, 0.3333, 0.3741], ["Si", 0.8333, 0.6667, 0.3741], ["Si", 0.8333, 0.1667, 0.3741], ["C", 0.1667, 0.6667, 0.3605], ["C", 0.3333, 0.0, 0.3605], ["C", 0.1667, 0.1667, 0.3605], ["C", 0.3333, 0.5, 0.3605], ["C", 0.5, 0.8333, 0.3605], ["C", 0.5, 0.3333, 0.3605], ["C", 0.6667, 0.6667, 0.3605], ["C", 0.8333, 0.0, 0.3605], ["C", 0.6667, 0.1667, 0.3605], ["C", 0.8333, 0.5, 0.3605], ["C", 0.0, 0.8333, 0.3605], ["C", 0.0, 0.3333, 0.3605], ["H", 0.1667, 0.6667, 0.3374], ["H", 0.3333, 0.0, 0.3374], ["H", 0.1667, 0.1667, 0.3374], ["H", 0.3333, 0.5, 0.3374], ["H", 0.5, 0.8333, 0.3374], ["H", 0.5, 0.3333, 0.3374], ["H", 0.6667, 0.6667, 0.3374], ["H", 0.8333, 0.0, 0.3374], ["H", 0.6667, 0.1667, 0.3374], ["H", 0.8333, 0.5, 0.3374], ["H", 0.0, 0.8333, 0.3374], ["H", 0.0, 0.3333, 0.3374], ["Si", 0.9963, 0.5005, 0.9995], ["Si", 0.164, 0.833, 0.0006], ["Si", 0.0051, 0.001, 0.003], ["Si", 0.1657, 0.3307, 0.0014], ["Si", 0.3319, 0.6734, 0.9992], ["Si", 0.3309, 0.1677, 0.0023], ["Si", 0.4982, 0.5033, 0.9995], ["Si", 0.6668, 0.8383, 0.0013], ["Si", 0.4974, 0.0007, 0.9999], ["Si", 0.6652, 0.3259, 0.9964], ["Si", 0.8343, 0.6648, 0.9995], ["Si", 0.8372, 0.1605, 0.0003], ["C", 0.165, 0.6665, 0.0136], ["C", 0.3316, 0.0005, 0.0137], ["C", 0.1673, 0.1686, 0.0163], ["C", 0.3312, 0.5027, 0.0123], ["C", 0.4982, 0.8346, 0.0138], ["C", 0.5019, 0.3352, 0.0117], ["C", 0.6663, 0.6682, 0.0122], ["C", 0.836, 0.9978, 0.015], ["C", 0.6689, 0.1641, 0.0123], ["C", 0.8274, 0.4945, 0.0128], ["C", 0.9987, 0.832, 0.0144], ["C", 0.9993, 0.3329, 0.0124], ["Si", 0.1664, 0.6666, 0.0543], ["Si", 0.3329, 0.9998, 0.0545], ["Si", 0.1668, 0.167, 0.0558], ["Si", 0.3329, 0.5008, 0.0541], ["Si", 0.4993, 0.8336, 0.0545], ["Si", 0.5014, 0.3343, 0.0538], ["Si", 0.6667, 0.6668, 0.054], ["Si", 0.8336, 0.9995, 0.0552], ["Si", 0.6675, 0.1668, 0.0538], ["Si", 0.8317, 0.4983, 0.0537], ["Si", 0.9997, 0.8327, 0.0548], ["Si", 0.9995, 0.3333, 0.0541], ["C", 0.1667, 0.5, 0.0678], ["C", 0.3333, 0.8333, 0.0678], ["C", 0.1667, 1.0, 0.0678], ["C", 0.3333, 0.3333, 0.0678], ["C", 0.5, 0.6667, 0.0678], ["C", 0.5, 0.1667, 0.0678], ["C", 0.6667, 0.5, 0.0678], ["C", 0.8333, 0.8333, 0.0678], ["C", 0.6667, 1.0, 0.0678], ["C", 0.8333, 0.3333, 0.0678], ["C", 0.0, 0.6667, 0.0678], ["C", 0.0, 0.1667, 0.0678], ["Si", 0.1667, 0.5, 0.1087], ["Si", 0.3333, 0.8333, 0.1087], ["Si", 0.1667, 1.0, 0.1087], ["Si", 0.3333, 0.3333, 0.1087], ["Si", 0.5, 0.6667, 0.1087], ["Si", 0.5, 0.1667, 0.1087], ["Si", 0.6667, 0.5, 0.1087], ["Si", 0.8333, 0.8333, 0.1087], ["Si", 0.6667, 1.0, 0.1087], ["Si", 0.8333, 0.3333, 0.1087], ["Si", 0.0, 0.6667, 0.1087], ["Si", 0.0, 0.1667, 0.1087], ["C", 0.1667, 0.6667, 0.1223], ["C", 0.3333, 0.0, 0.1223], ["C", 0.1667, 0.1667, 0.1223], ["C", 0.3333, 0.5, 0.1223], ["C", 0.5, 0.8333, 0.1223], ["C", 0.5, 0.3333, 0.1223], ["C", 0.6667, 0.6667, 0.1223], ["C", 0.8333, 0.0, 0.1223], ["C", 0.6667, 0.1667, 0.1223], ["C", 0.8333, 0.5, 0.1223], ["C", 0.0, 0.8333, 0.1223], ["C", 0.0, 0.3333, 0.1223], ["Si", 0.1667, 0.6667, 0.163], ["Si", 0.3333, 0.0, 0.163], ["Si", 0.1667, 0.1667, 0.163], ["Si", 0.3333, 0.5, 0.163], ["Si", 0.5, 0.8333, 0.163], ["Si", 0.5, 0.3333, 0.163], ["Si", 0.6667, 0.6667, 0.163], ["Si", 0.8333, 0.0, 0.163], ["Si", 0.6667, 0.1667, 0.163], ["Si", 0.8333, 0.5, 0.163], ["Si", 0.0, 0.8333, 0.163], ["Si", 0.0, 0.3333, 0.163], ["C", 1.0, 0.5, 0.1765], ["C", 0.1667, 0.8333, 0.1765], ["C", 0.0, 0.0, 0.1765], ["C", 0.1667, 0.3333, 0.1765], ["C", 0.3333, 0.6667, 0.1765], ["C", 0.3333, 0.1667, 0.1765], ["C", 0.5, 0.5, 0.1765], ["C", 0.6667, 0.8333, 0.1765], ["C", 0.5, 1.0, 0.1765], ["C", 0.6667, 0.3333, 0.1765], ["C", 0.8333, 0.6667, 0.1765], ["C", 0.8333, 0.1667, 0.1765], ["Si", 1.0, 0.5, 0.2174], ["Si", 0.1667, 0.8333, 0.2174], ["Si", 0.0, 0.0, 0.2174], ["Si", 0.1667, 0.3333, 0.2174], ["Si", 0.3333, 0.6667, 0.2174], ["Si", 0.3333, 0.1667, 0.2174], ["Si", 0.5, 0.5, 0.2174], ["Si", 0.6667, 0.8333, 0.2174], ["Si", 0.5, 1.0, 0.2174], ["Si", 0.6667, 0.3333, 0.2174], ["Si", 0.8333, 0.6667, 0.2174], ["Si", 0.8333, 0.1667, 0.2174], ["C", 0.1667, 0.6667, 0.231], ["C", 0.3333, 0.0, 0.231], ["C", 0.1667, 0.1667, 0.231], ["C", 0.3333, 0.5, 0.231], ["C", 0.5, 0.8333, 0.231], ["C", 0.5, 0.3333, 0.231], ["C", 0.6667, 0.6667, 0.231], ["C", 0.8333, 0.0, 0.231], ["C", 0.6667, 0.1667, 0.231], ["C", 0.8333, 0.5, 0.231], ["C", 0.0, 0.8333, 0.231], ["C", 0.0, 0.3333, 0.231], ["H", 0.1667, 0.6667, 0.2541], ["H", 0.3333, 0.0, 0.2541], ["H", 0.1667, 0.1667, 0.2541], ["H", 0.3333, 0.5, 0.2541], ["H", 0.5, 0.8333, 0.2541], ["H", 0.5, 0.3333, 0.2541], ["H", 0.6667, 0.6667, 0.2541], ["H", 0.8333, 0.0, 0.2541], ["H", 0.6667, 0.1667, 0.2541], ["H", 0.8333, 0.5, 0.2541], ["H", 0.0, 0.8333, 0.2541], ["H", 0.0, 0.3333, 0.2541], ["O", 0.0389, 0.0263, 0.9673], ["O", 0.5178, 0.3613, 0.6758], ["Ti", 0.209, 0.9519, 0.8423], ["O", 0.3075, 0.1416, 0.7491], ["O", 0.5034, 0.4177, 0.7816], ["O", 0.02, 0.8664, 0.8257], ["O", 0.4853, 0.0069, 0.965], ["O", 0.4765, 0.653, 0.7913], ["Ti", 0.4994, 0.777, 0.7614], ["O", 0.3397, 0.6323, 0.736], ["O", 0.1634, 0.323, 0.6269], ["O", 0.34, 0.5584, 0.9248], ["O", 0.2191, 0.1947, 0.6661], ["Ti", 0.515, 0.6884, 0.6482], ["O", 0.549, 0.0383, 0.8307], ["O", 0.7896, 0.5181, 0.6815], ["O", 0.5002, 0.9926, 0.6254], ["O", 0.9476, 0.7327, 0.9125], ["O", 0.1326, 0.3924, 0.7177], ["O", 0.2996, 0.8747, 0.8607], ["O", 0.3431, 0.7057, 0.9639], ["O", 0.737, 0.8507, 0.7064], ["O", 0.6487, 0.2917, 0.9611], ["Ti", 0.9436, 0.2296, 0.7079], ["P", 0.901, 0.8735, 0.8081], ["O", 0.7448, 0.0704, 0.6885], ["O", 0.3231, 0.0114, 0.809], ["O", 0.6686, 0.4639, 0.8295], ["O", 0.3974, 0.1235, 0.9197], ["O", 0.8618, 0.8752, 0.872], ["Ti", 0.0147, 0.6755, 0.9438], ["O", 0.1907, 0.8805, 0.7336], ["O", 0.24, 0.6096, 0.6844], ["P", 0.4739, 0.5366, 0.9311], ["O", 0.9586, 0.9417, 0.7789], ["O", 0.4979, 0.3246, 0.8703], ["O", 0.5563, 0.1681, 0.7846], ["O", 0.7985, 0.1596, 0.6275], ["O", 0.1872, 0.824, 0.6269], ["P", 0.6418, 0.9163, 0.701], ["O", 0.0233, 0.527, 0.6283], ["O", 0.8429, 0.9368, 0.9267], ["O", 0.6085, 0.3397, 0.7319], ["O", 0.6112, 0.6691, 0.9222], ["Ti", 0.5038, 0.9532, 0.8694], ["O", 0.7053, 0.5744, 0.8803], ["Ti", 0.8647, 0.9065, 0.7404], ["O", 0.3063, 0.1722, 0.9668], ["Ti", 0.3429, 0.2127, 0.8954], ["O", 0.6861, 0.0504, 0.9276], ["O", 0.4299, 0.821, 0.9124], ["O", 0.1652, 0.3004, 0.9656], ["O", 0.4554, 0.9002, 0.7837], ["O", 0.8393, 0.3217, 0.7092], ["O", 0.8157, 0.6662, 0.6274], ["P", 0.0996, 0.1915, 0.6485], ["O", 0.6651, 0.3731, 0.6268], ["O", 0.9989, 0.2071, 0.6689], ["O", 0.6571, 0.8314, 0.6257], ["O", 0.8539, 0.6672, 0.9651], ["P", 0.5984, 0.4745, 0.8569], ["O", 0.5803, 0.1689, 0.6713], ["O", 0.6501, 0.9021, 0.8626], ["O", 0.8964, 0.102, 0.7355], ["O", 0.5064, 0.5429, 0.8456], ["O", 0.0886, 0.593, 0.7286], ["Ti", 0.0304, 0.7218, 0.7164], ["O", 0.5046, 0.5247, 0.6254], ["P", 0.8174, 0.9836, 0.8585], ["O", 0.2307, 0.0923, 0.8663], ["O", 0.8511, 0.9717, 0.8246], ["P", 0.3205, 0.697, 0.9298], ["P", 0.2058, 0.5589, 0.7165], ["O", 0.4857, 0.5167, 0.9642], ["Ti", 0.6868, 0.3393, 0.6971], ["O", 0.6039, 0.6355, 0.672], ["P", 0.2205, 0.0335, 0.7246], ["Ti", 0.798, 0.7506, 0.9019], ["Ti", 0.5615, 0.1301, 0.9344], ["P", 0.1677, 0.1639, 0.9532], ["O", 0.8989, 0.1327, 0.8686], ["O", 0.1662, 0.6545, 0.9229], ["O", 0.6677, 0.8685, 0.9663], ["Ti", 0.5749, 0.5711, 0.8066], ["O", 0.8587, 0.1312, 0.9655], ["O", 0.542, 0.8563, 0.6731], ["O", 0.1505, 0.8255, 0.9655], ["O", 0.5696, 0.1042, 0.89], ["O", 0.0189, 0.0504, 0.629], ["P", 0.767, 0.9947, 0.9447], ["Ti", 0.678, 0.527, 0.652], ["O", 0.3324, 0.6666, 0.6279], ["O", 0.7687, 0.7227, 0.806], ["Ti", 0.6436, 0.0618, 0.6519], ["O", 0.8904, 0.7447, 0.732], ["O", 0.3577, 0.1634, 0.6253], ["Ti", 0.1574, 0.6737, 0.6512], ["O", 0.0776, 0.0264, 0.7194], ["O", 0.4313, 0.396, 0.9171], ["O", 0.0731, 0.7307, 0.6782], ["O", 0.3215, 0.0739, 0.6982], ["P", 0.4741, 0.0275, 0.8022], ["O", 0.5489, 0.9107, 0.726], ["Ti", 0.3963, 0.1861, 0.6643], ["O", 0.167, 0.1622, 0.9213], ["O", 0.6889, 0.834, 0.7601], ["O", 0.9929, 0.5125, 0.9648], ["Ti", 0.493, 0.2711, 0.762]]}, "structure_after_r2scan": {"lattice_angstrom": [[9.228, 5.328, 0.0], [-9.228, 5.328, 0.0], [0.0, 0.0, 46.335]], "sites_fractional": [["Si", 0.0028, 0.5037, 0.5925], ["Si", 0.1707, 0.8326, 0.5922], ["Si", 0.0043, 0.0077, 0.5925], ["Si", 0.1671, 0.3317, 0.591], ["Si", 0.3328, 0.6672, 0.5916], ["Si", 0.3398, 0.1671, 0.5907], ["Si", 0.4999, 0.5022, 0.5902], ["Si", 0.6658, 0.8323, 0.5905], ["Si", 0.499, 0.9988, 0.5905], ["Si", 0.6669, 0.3411, 0.5922], ["Si", 0.8322, 0.6679, 0.5923], ["Si", 0.8265, 0.166, 0.5921], ["C", 0.1675, 0.6667, 0.5775], ["C", 0.3332, 0.9984, 0.5774], ["C", 0.1704, 0.1679, 0.5778], ["C", 0.3311, 0.4999, 0.5781], ["C", 0.4996, 0.8326, 0.5773], ["C", 0.5006, 0.3364, 0.5772], ["C", 0.6678, 0.668, 0.577], ["C", 0.8345, 0.002, 0.5789], ["C", 0.6644, 0.1703, 0.5782], ["C", 0.8369, 0.5035, 0.5784], ["C", 0.0022, 0.8373, 0.5804], ["C", 0.9985, 0.3327, 0.5796], ["Si", 0.1668, 0.6666, 0.5372], ["Si", 0.3331, 0.9992, 0.537], ["Si", 0.1674, 0.1666, 0.5371], ["Si", 0.3326, 0.4998, 0.5372], ["Si", 0.4994, 0.8327, 0.537], ["Si", 0.5002, 0.3339, 0.537], ["Si", 0.667, 0.6667, 0.5369], ["Si", 0.8336, 0.0002, 0.5375], ["Si", 0.6662, 0.1677, 0.5374], ["Si", 0.8341, 0.5006, 0.5376], ["Si", 0.0004, 0.8341, 0.5381], ["Si", 0.9993, 0.3332, 0.5378], ["C", 0.1667, 0.5, 0.5236], ["C", 0.3333, 0.8333, 0.5236], ["C", 0.1667, 1.0, 0.5236], ["C", 0.3333, 0.3333, 0.5236], ["C", 0.5, 0.6667, 0.5236], ["C", 0.5, 0.1667, 0.5236], ["C", 0.6667, 0.5, 0.5236], ["C", 0.8333, 0.8333, 0.5236], ["C", 0.6667, 1.0, 0.5236], ["C", 0.8333, 0.3333, 0.5236], ["C", 0.0, 0.6667, 0.5236], ["C", 0.0, 0.1667, 0.5236], ["Si", 0.1667, 0.5, 0.4828], ["Si", 0.3333, 0.8333, 0.4828], ["Si", 0.1667, 1.0, 0.4828], ["Si", 0.3333, 0.3333, 0.4828], ["Si", 0.5, 0.6667, 0.4828], ["Si", 0.5, 0.1667, 0.4828], ["Si", 0.6667, 0.5, 0.4828], ["Si", 0.8333, 0.8333, 0.4828], ["Si", 0.6667, 1.0, 0.4828], ["Si", 0.8333, 0.3333, 0.4828], ["Si", 0.0, 0.6667, 0.4828], ["Si", 0.0, 0.1667, 0.4828], ["C", 0.1667, 0.6667, 0.4691], ["C", 0.3333, 0.0, 0.4691], ["C", 0.1667, 0.1667, 0.4691], ["C", 0.3333, 0.5, 0.4691], ["C", 0.5, 0.8333, 0.4691], ["C", 0.5, 0.3333, 0.4691], ["C", 0.6667, 0.6667, 0.4691], ["C", 0.8333, 0.0, 0.4691], ["C", 0.6667, 0.1667, 0.4691], ["C", 0.8333, 0.5, 0.4691], ["C", 0.0, 0.8333, 0.4691], ["C", 0.0, 0.3333, 0.4691], ["Si", 0.1667, 0.6667, 0.4284], ["Si", 0.3333, 0.0, 0.4284], ["Si", 0.1667, 0.1667, 0.4284], ["Si", 0.3333, 0.5, 0.4284], ["Si", 0.5, 0.8333, 0.4284], ["Si", 0.5, 0.3333, 0.4284], ["Si", 0.6667, 0.6667, 0.4284], ["Si", 0.8333, 0.0, 0.4284], ["Si", 0.6667, 0.1667, 0.4284], ["Si", 0.8333, 0.5, 0.4284], ["Si", 0.0, 0.8333, 0.4284], ["Si", 0.0, 0.3333, 0.4284], ["C", 1.0, 0.5, 0.4149], ["C", 0.1667, 0.8333, 0.4149], ["C", 0.0, 0.0, 0.4149], ["C", 0.1667, 0.3333, 0.4149], ["C", 0.3333, 0.6667, 0.4149], ["C", 0.3333, 0.1667, 0.4149], ["C", 0.5, 0.5, 0.4149], ["C", 0.6667, 0.8333, 0.4149], ["C", 0.5, 1.0, 0.4149], ["C", 0.6667, 0.3333, 0.4149], ["C", 0.8333, 0.6667, 0.4149], ["C", 0.8333, 0.1667, 0.4149], ["Si", 1.0, 0.5, 0.3741], ["Si", 0.1667, 0.8333, 0.3741], ["Si", 0.0, 0.0, 0.3741], ["Si", 0.1667, 0.3333, 0.3741], ["Si", 0.3333, 0.6667, 0.3741], ["Si", 0.3333, 0.1667, 0.3741], ["Si", 0.5, 0.5, 0.3741], ["Si", 0.6667, 0.8333, 0.3741], ["Si", 0.5, 1.0, 0.3741], ["Si", 0.6667, 0.3333, 0.3741], ["Si", 0.8333, 0.6667, 0.3741], ["Si", 0.8333, 0.1667, 0.3741], ["C", 0.1667, 0.6667, 0.3605], ["C", 0.3333, 0.0, 0.3605], ["C", 0.1667, 0.1667, 0.3605], ["C", 0.3333, 0.5, 0.3605], ["C", 0.5, 0.8333, 0.3605], ["C", 0.5, 0.3333, 0.3605], ["C", 0.6667, 0.6667, 0.3605], ["C", 0.8333, 0.0, 0.3605], ["C", 0.6667, 0.1667, 0.3605], ["C", 0.8333, 0.5, 0.3605], ["C", 0.0, 0.8333, 0.3605], ["C", 0.0, 0.3333, 0.3605], ["H", 0.1667, 0.6667, 0.3374], ["H", 0.3333, 0.0, 0.3374], ["H", 0.1667, 0.1667, 0.3374], ["H", 0.3333, 0.5, 0.3374], ["H", 0.5, 0.8333, 0.3374], ["H", 0.5, 0.3333, 0.3374], ["H", 0.6667, 0.6667, 0.3374], ["H", 0.8333, 0.0, 0.3374], ["H", 0.6667, 0.1667, 0.3374], ["H", 0.8333, 0.5, 0.3374], ["H", 0.0, 0.8333, 0.3374], ["H", 0.0, 0.3333, 0.3374], ["Si", 0.9961, 0.4989, 0.9994], ["Si", 0.1641, 0.8317, 0.0004], ["Si", 0.005, 0.0, 0.0027], ["Si", 0.1655, 0.3295, 0.001], ["Si", 0.3319, 0.671, 0.9993], ["Si", 0.3309, 0.1668, 0.002], ["Si", 0.498, 0.5015, 0.9993], ["Si", 0.6662, 0.8367, 0.0011], ["Si", 0.4972, 0.9991, 0.9998], ["Si", 0.6648, 0.3245, 0.9962], ["Si", 0.8343, 0.664, 0.9992], ["Si", 0.8363, 0.1592, 0.9999], ["C", 0.1652, 0.6652, 0.0135], ["C", 0.3316, 0.9998, 0.0136], ["C", 0.1673, 0.1676, 0.0161], ["C", 0.3311, 0.5011, 0.0123], ["C", 0.4979, 0.833, 0.0137], ["C", 0.5016, 0.3342, 0.0117], ["C", 0.6661, 0.667, 0.012], ["C", 0.8357, 0.9968, 0.0148], ["C", 0.6687, 0.163, 0.0123], ["C", 0.8275, 0.4938, 0.0128], ["C", 0.9988, 0.8313, 0.0142], ["C", 0.999, 0.3314, 0.0122], ["Si", 0.1664, 0.6663, 0.0541], ["Si", 0.3327, 0.9996, 0.0544], ["Si", 0.1667, 0.1668, 0.0556], ["Si", 0.3326, 0.5004, 0.054], ["Si", 0.4992, 0.8333, 0.0544], ["Si", 0.5013, 0.334, 0.0536], ["Si", 0.6668, 0.6666, 0.0538], ["Si", 0.8336, 0.9992, 0.055], ["Si", 0.6675, 0.1665, 0.0537], ["Si", 0.8315, 0.4981, 0.0536], ["Si", 0.9996, 0.8326, 0.0546], ["Si", 0.9994, 0.333, 0.0539], ["C", 0.1667, 0.5, 0.0678], ["C", 0.3333, 0.8333, 0.0678], ["C", 0.1667, 1.0, 0.0678], ["C", 0.3333, 0.3333, 0.0678], ["C", 0.5, 0.6667, 0.0678], ["C", 0.5, 0.1667, 0.0678], ["C", 0.6667, 0.5, 0.0678], ["C", 0.8333, 0.8333, 0.0678], ["C", 0.6667, 1.0, 0.0678], ["C", 0.8333, 0.3333, 0.0678], ["C", 0.0, 0.6667, 0.0678], ["C", 0.0, 0.1667, 0.0678], ["Si", 0.1667, 0.5, 0.1087], ["Si", 0.3333, 0.8333, 0.1087], ["Si", 0.1667, 1.0, 0.1087], ["Si", 0.3333, 0.3333, 0.1087], ["Si", 0.5, 0.6667, 0.1087], ["Si", 0.5, 0.1667, 0.1087], ["Si", 0.6667, 0.5, 0.1087], ["Si", 0.8333, 0.8333, 0.1087], ["Si", 0.6667, 1.0, 0.1087], ["Si", 0.8333, 0.3333, 0.1087], ["Si", 0.0, 0.6667, 0.1087], ["Si", 0.0, 0.1667, 0.1087], ["C", 0.1667, 0.6667, 0.1223], ["C", 0.3333, 0.0, 0.1223], ["C", 0.1667, 0.1667, 0.1223], ["C", 0.3333, 0.5, 0.1223], ["C", 0.5, 0.8333, 0.1223], ["C", 0.5, 0.3333, 0.1223], ["C", 0.6667, 0.6667, 0.1223], ["C", 0.8333, 0.0, 0.1223], ["C", 0.6667, 0.1667, 0.1223], ["C", 0.8333, 0.5, 0.1223], ["C", 0.0, 0.8333, 0.1223], ["C", 0.0, 0.3333, 0.1223], ["Si", 0.1667, 0.6667, 0.163], ["Si", 0.3333, 0.0, 0.163], ["Si", 0.1667, 0.1667, 0.163], ["Si", 0.3333, 0.5, 0.163], ["Si", 0.5, 0.8333, 0.163], ["Si", 0.5, 0.3333, 0.163], ["Si", 0.6667, 0.6667, 0.163], ["Si", 0.8333, 0.0, 0.163], ["Si", 0.6667, 0.1667, 0.163], ["Si", 0.8333, 0.5, 0.163], ["Si", 0.0, 0.8333, 0.163], ["Si", 0.0, 0.3333, 0.163], ["C", 1.0, 0.5, 0.1765], ["C", 0.1667, 0.8333, 0.1765], ["C", 0.0, 0.0, 0.1765], ["C", 0.1667, 0.3333, 0.1765], ["C", 0.3333, 0.6667, 0.1765], ["C", 0.3333, 0.1667, 0.1765], ["C", 0.5, 0.5, 0.1765], ["C", 0.6667, 0.8333, 0.1765], ["C", 0.5, 1.0, 0.1765], ["C", 0.6667, 0.3333, 0.1765], ["C", 0.8333, 0.6667, 0.1765], ["C", 0.8333, 0.1667, 0.1765], ["Si", 1.0, 0.5, 0.2174], ["Si", 0.1667, 0.8333, 0.2174], ["Si", 0.0, 0.0, 0.2174], ["Si", 0.1667, 0.3333, 0.2174], ["Si", 0.3333, 0.6667, 0.2174], ["Si", 0.3333, 0.1667, 0.2174], ["Si", 0.5, 0.5, 0.2174], ["Si", 0.6667, 0.8333, 0.2174], ["Si", 0.5, 1.0, 0.2174], ["Si", 0.6667, 0.3333, 0.2174], ["Si", 0.8333, 0.6667, 0.2174], ["Si", 0.8333, 0.1667, 0.2174], ["C", 0.1667, 0.6667, 0.231], ["C", 0.3333, 0.0, 0.231], ["C", 0.1667, 0.1667, 0.231], ["C", 0.3333, 0.5, 0.231], ["C", 0.5, 0.8333, 0.231], ["C", 0.5, 0.3333, 0.231], ["C", 0.6667, 0.6667, 0.231], ["C", 0.8333, 0.0, 0.231], ["C", 0.6667, 0.1667, 0.231], ["C", 0.8333, 0.5, 0.231], ["C", 0.0, 0.8333, 0.231], ["C", 0.0, 0.3333, 0.231], ["H", 0.1667, 0.6667, 0.2541], ["H", 0.3333, 0.0, 0.2541], ["H", 0.1667, 0.1667, 0.2541], ["H", 0.3333, 0.5, 0.2541], ["H", 0.5, 0.8333, 0.2541], ["H", 0.5, 0.3333, 0.2541], ["H", 0.6667, 0.6667, 0.2541], ["H", 0.8333, 0.0, 0.2541], ["H", 0.6667, 0.1667, 0.2541], ["H", 0.8333, 0.5, 0.2541], ["H", 0.0, 0.8333, 0.2541], ["H", 0.0, 0.3333, 0.2541], ["O", 0.0394, 0.0253, 0.967], ["O", 0.5174, 0.3524, 0.6757], ["Ti", 0.2081, 0.9346, 0.8432], ["O", 0.3165, 0.1284, 0.7493], ["O", 0.5102, 0.3931, 0.7828], ["O", 0.0188, 0.8524, 0.8262], ["O", 0.4855, 0.0028, 0.9649], ["O", 0.4772, 0.6278, 0.7903], ["Ti", 0.5032, 0.7577, 0.7608], ["O", 0.3508, 0.6156, 0.734], ["O", 0.1656, 0.3161, 0.627], ["O", 0.3398, 0.5514, 0.9245], ["O", 0.2185, 0.1838, 0.6663], ["Ti", 0.5139, 0.6791, 0.6486], ["O", 0.5437, 0.0027, 0.8316], ["O", 0.7902, 0.5054, 0.6806], ["O", 0.5008, 0.9885, 0.6257], ["O", 0.9511, 0.7246, 0.912], ["O", 0.1395, 0.3788, 0.7162], ["O", 0.2954, 0.857, 0.8621], ["O", 0.3432, 0.6994, 0.9638], ["O", 0.7419, 0.8405, 0.7063], ["O", 0.6489, 0.2898, 0.961], ["Ti", 0.9494, 0.218, 0.7075], ["P", 0.899, 0.8549, 0.8081], ["O", 0.747, 0.0599, 0.689], ["O", 0.3222, 0.9877, 0.81], ["O", 0.68, 0.4519, 0.8314], ["O", 0.3965, 0.1151, 0.9202], ["O", 0.8696, 0.8675, 0.8728], ["Ti", 0.0159, 0.6723, 0.9442], ["O", 0.2067, 0.8695, 0.7338], ["O", 0.2467, 0.5969, 0.6832], ["P", 0.4743, 0.5302, 0.931], ["O", 0.9584, 0.9289, 0.7795], ["O", 0.5031, 0.3139, 0.8712], ["O", 0.558, 0.1389, 0.7857], ["O", 0.7989, 0.1527, 0.6273], ["O", 0.1858, 0.8179, 0.6271], ["P", 0.6459, 0.9062, 0.7015], ["O", 0.0234, 0.5207, 0.6281], ["O", 0.8434, 0.9341, 0.9268], ["O", 0.6143, 0.3179, 0.7323], ["O", 0.6111, 0.6646, 0.9225], ["Ti", 0.4993, 0.9325, 0.8718], ["O", 0.7054, 0.567, 0.8813], ["Ti", 0.8713, 0.8929, 0.74], ["O", 0.307, 0.1718, 0.9666], ["Ti", 0.3443, 0.204, 0.8951], ["O", 0.6857, 0.0463, 0.9269], ["O", 0.4314, 0.8132, 0.9126], ["O", 0.1646, 0.2989, 0.9652], ["O", 0.4489, 0.871, 0.7842], ["O", 0.8501, 0.3156, 0.708], ["O", 0.8156, 0.6605, 0.6273], ["P", 0.1016, 0.1831, 0.6482], ["O", 0.6653, 0.3669, 0.6266], ["O", 0.9975, 0.1957, 0.6683], ["O", 0.6537, 0.8254, 0.6258], ["O", 0.8542, 0.6661, 0.9646], ["P", 0.6043, 0.464, 0.8576], ["O", 0.5882, 0.1635, 0.671], ["O", 0.6509, 0.8842, 0.8657], ["O", 0.9052, 0.0883, 0.7348], ["O", 0.5096, 0.527, 0.8452], ["O", 0.1009, 0.5823, 0.7283], ["Ti", 0.0429, 0.7132, 0.7172], ["O", 0.5043, 0.5188, 0.6254], ["P", 0.8152, 0.9676, 0.8588], ["O", 0.2351, 0.0821, 0.8661], ["O", 0.8365, 0.9419, 0.8249], ["P", 0.3199, 0.6891, 0.9299], ["P", 0.214, 0.5455, 0.7151], ["O", 0.4843, 0.5109, 0.9641], ["Ti", 0.6942, 0.3285, 0.6967], ["O", 0.6074, 0.6291, 0.6718], ["P", 0.2302, 0.0203, 0.7248], ["Ti", 0.7997, 0.7429, 0.9026], ["Ti", 0.5619, 0.1268, 0.9345], ["P", 0.1685, 0.163, 0.953], ["O", 0.8985, 0.1206, 0.8661], ["O", 0.1672, 0.6494, 0.9228], ["O", 0.6663, 0.8665, 0.9661], ["Ti", 0.5772, 0.5522, 0.8061], ["O", 0.8568, 0.1293, 0.9651], ["O", 0.5446, 0.8466, 0.6739], ["O", 0.1518, 0.8237, 0.9653], ["O", 0.5636, 0.0915, 0.8894], ["O", 0.021, 0.0438, 0.6285], ["P", 0.7664, 0.9917, 0.9445], ["Ti", 0.6794, 0.519, 0.6515], ["O", 0.3324, 0.6631, 0.6276], ["O", 0.7723, 0.7014, 0.8041], ["Ti", 0.6466, 0.051, 0.6516], ["O", 0.898, 0.7327, 0.7322], ["O", 0.3598, 0.1608, 0.6251], ["Ti", 0.1599, 0.6661, 0.6504], ["O", 0.0847, 0.0079, 0.7198], ["O", 0.4342, 0.3907, 0.9169], ["O", 0.0783, 0.7197, 0.679], ["O", 0.3274, 0.0632, 0.6979], ["P", 0.4711, 0.9981, 0.8032], ["O", 0.5538, 0.8998, 0.7267], ["Ti", 0.3982, 0.1786, 0.6641], ["O", 0.1688, 0.1595, 0.9211], ["O", 0.6903, 0.8149, 0.7596], ["O", 0.9913, 0.5082, 0.9647], ["Ti", 0.5026, 0.2486, 0.7628]]}, "definitions": "The barrier for holes is the channel's valence edge less the insulator's, and that for electrons is the insulator's conduction edge less the channel's. By our own rule, the glass's valence edge passes over one filled level for every 20 anions, which in oxides usually puts it 0.2 to 0.7 eV under the highest, and with nitrogen can put it further. Its conduction edge passes over up to as many empty levels that are spread over fewer than ten atoms.", "run_times": ["r²SCAN and HSE06 on the channel's crystal (8 atoms): 8 s on 16 vCPUs (Intel Xeon).", "melt, quench and vibrations of the glass with PET-MAD, 6 runs (112 atoms): 2,794 to 4,199 s each on 4 vCPUs (AMD EPYC).", "r²SCAN relaxation of the glass in the DFT code, 6 runs (112 atoms): 216 to 617 s each on 16 vCPUs (AMD EPYC, Intel Xeon).", "levels of the glass in the DFT code, once with HSE06 and twice with dielectric-dependent PBE0, 6 runs (112 atoms): 343 to 1,052 s each on 16 vCPUs (AMD EPYC, Intel Xeon).", "melt and quench of the insulator on the channel with PET-MAD, 10 runs (276 atoms): 837 to 1,934 s each on 16 vCPUs (AMD EPYC, Intel Xeon).", "r²SCAN relaxation of the stack in the DFT code, 10 runs (372 atoms): 273 to 814 s each on 16 vCPUs (Intel Xeon)."]}